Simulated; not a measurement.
{"material": "amorphous SiO₂/largely crystalline HfO₂ with an oxide layer of 75% Th and 25% Mg", "family": "dipole layers between amorphous silica and largely crystalline hafnia", "design": {"dopant": "Th", "codopant": "Mg", "share": 25}, "added_cations_1e14_per_cm2": {"Mg": 1.81, "Th": 5.44}, "method": "Learned potentials made this structure. NEP89 quenched the two films, and PET-MAD relaxed them, and then, with every mass set to 25 u, melted the middle of the stack at 5000 K, held it at 3200 K for 4.5 ps, cooled it to 1400 K in 9 ps and then to 100 K, and relaxed it. r²SCAN at 500 eV (PAW, Γ point, dipole correction) then relaxed it for up to 12 steps, towards 0.12 eV/Å. Atoms tagged 0 stayed where the potentials put them, and those tagged 2 moved as one body. The undoped stacks' and crystalline oxides' values were calculated beforehand in the DFT code, with the same PAW files. A threshold shift is the vacuum step of a blank, which is the same stack with a layer of HfO₂, less this stack's.", "check_against_measurements": "This method missed its check: for six elements, differences between mean shifts were 0.32 V off, where 0.25 was allowed and predicting no change gives 0.44. That supports a large change's direction, and not its size. The other quantities are unchecked. No measured shift was compared for Th.", "limits": "There is no silicon channel, gate metal or fixed charge, and the layer was put at the interface by hand. The potentials have no explicit long-range electrostatics. PET-MAD's energies favour large dipoles more than r²SCAN's do, so it probably exaggerates differences between layers. The slab's free faces can set its gap. The melt's height is fixed by an assumed volume for each oxide, which the added thickness mostly repeats.", "note": "This is one small glass. Its step scatters from glass to glass by 0.6 to 1.2 V, depending on the layer, so only the mean of many is a prediction. A state's shares are as the DFT code divides it among the atoms, and another division would give other shares.", "zero_of_the_shifts": "The blank only adds HfO₂ to HfO₂, which should shift nothing, yet its vacuum step lies 0.26 ± 0.05 V from that of the stack with no layer, for an unknown cause. So the zero of these shifts is unsure by about that much, and those from the blank were mostly more negative than the measured ones.", "threshold_shift_of_all_cells_V": {"mean": -0.426, "standard_error": 0.066, "cells": 126, "mean_from_the_stack_with_no_layer": -0.151}, "r2SCAN": {"vacuum_step_hafnia_less_silica_eV": -1.144, "slab_gap_eV": 3.948, "highest_filled_state_shares": {"O": 0.95, "Si": 0.0, "Hf": 0.05, "Th": 0.0, "Mg": 0.0}, "lowest_empty_state_shares": {"O": 0.42, "Si": 0.0, "Hf": 0.57, "Th": 0.0, "Mg": 0.0}, "threshold_shift_V": -0.531, "largest_force_left_eV_per_angstrom": 0.367, "dopants": {"Mg": {"effective_coordination_number": 4.42, "oxygen_bond_angstrom": 2.054, "share_of_its_oxygens_on_Si": 0.78, "share_of_its_oxygens_on_Hf": 0.67}, "Th": {"effective_coordination_number": 5.57, "oxygen_bond_angstrom": 2.323, "share_of_its_oxygens_on_Si": 0.39, "share_of_its_oxygens_on_Hf": 0.57}}, "Si_O_Si_bridges": 40, "oxygens_on_one_Si": 16, "O_O_bonds": 0}, "structure_from_the_learned_potentials": {"cell_angstrom": [10.5, 10.5, 30.0], "elements": "O O O Si O O O Si Si Si O O O O Si O O O O O O O O O O Si Si O O O Si Si O Si O O Si O O O Si Si Si O Si O O Si O O O O O O O O Si O Si O O Si Si O Si O Si Si O Si O O O Hf O O Hf O O Hf O O O Hf O O Hf Hf Hf O O Hf Hf O O O Hf Hf O O O O O O O Hf O Hf Hf Hf O O O O O O O Hf O O Hf O O Hf O Hf O O O Hf Hf O Hf O O O O O O O O Hf Hf O O O Th Th Mg O Th O O Th O O O O Th O Mg O Th O O O", "tags": "1001110110101101100000101001101011100010000010100111001000101100001101112212211111121222211122112122221221111212122211112211211111112121122221211111111111111111111111", "positions_angstrom": [[5.718, 9.168, 12.718], [8.244, 7.063, 5.47], [1.873, 1.411, 7.29], [3.93, 1.356, 11.91], [4.264, 5.946, 12.621], [2.465, 6.125, 10.426], [1.326, 9.439, 7.559], [6.245, 5.693, 10.548], [9.834, 2.724, 9.917], [7.905, 9.722, 8.766], [9.598, 2.164, 13.118], [9.821, 8.393, 6.748], [7.097, 9.679, 10.199], [1.625, 3.014, 13.504], [4.308, 3.884, 6.679], [2.666, 0.28, 12.053], [5.663, 4.149, 10.398], [9.495, 9.501, 9.095], [7.973, 9.884, 5.555], [5.726, 4.216, 5.955], [7.394, 2.097, 5.823], [3.8, 10.243, 7.784], [0.731, 8.656, 12.054], [7.485, 3.846, 7.872], [7.365, 5.989, 9.435], [7.238, 3.66, 6.259], [0.405, 1.994, 7.039], [0.551, 2.717, 10.991], [7.122, 3.033, 12.796], [1.698, 5.361, 8.025], [3.728, 6.685, 11.298], [2.68, 9.256, 8.406], [3.733, 2.878, 11.251], [2.089, 9.309, 11.529], [8.585, 1.982, 10.663], [7.784, 0.582, 7.885], [1.443, 4.853, 6.495], [3.001, 4.612, 5.984], [7.518, 0.49, 12.53], [8.394, 4.509, 5.48], [8.338, 4.94, 8.73], [3.43, 1.327, 7.679], [1.965, 6.646, 8.965], [0.536, 7.417, 9.022], [6.376, 10.14, 11.634], [4.382, 4.26, 8.283], [9.363, 4.275, 9.762], [0.031, 8.687, 8.151], [7.431, 8.528, 7.727], [2.248, 9.566, 9.924], [1.19, 8.799, 16.069], [7.051, 5.882, 11.946], [0.649, 3.451, 6.402], [0.347, 5.81, 5.692], [5.219, 0.704, 11.15], [4.195, 2.248, 6.592], [9.213, 5.822, 6.007], [9.158, 5.789, 7.634], [8.17, 1.959, 12.244], [9.852, 1.128, 6.159], [10.492, 6.845, 14.658], [0.354, 3.229, 12.556], [8.248, 0.815, 6.331], [3.086, 7.684, 8.346], [8.273, 8.459, 6.312], [10.147, 2.132, 8.434], [1.285, 7.33, 15.485], [4.383, 3.329, 9.746], [3.798, 1.894, 9.151], [7.132, 8.02, 15.011], [2.716, 6.988, 14.77], [5.026, 6.742, 10.313], [9.275, 1.097, 22.254], [5.352, 9.934, 22.955], [9.957, 9.884, 20.228], [4.078, 2.791, 24.152], [5.551, 6.254, 22.642], [1.241, 6.101, 16.645], [9.588, 7.985, 21.827], [4.116, 4.216, 19.992], [2.26, 3.331, 16.557], [9.556, 3.176, 16.066], [4.171, 3.905, 14.818], [2.971, 7.816, 23.898], [7.299, 8.453, 18.947], [1.183, 4.467, 22.459], [5.445, 2.721, 22.612], [7.905, 1.054, 23.79], [0.514, 6.463, 22.442], [4.922, 8.719, 17.756], [8.557, 0.239, 17.592], [8.687, 7.45, 19.971], [2.731, 4.47, 23.761], [3.532, 9.771, 24.347], [9.046, 3.852, 21.955], [7.315, 7.003, 21.575], [0.113, 2.665, 22.719], [4.477, 0.845, 20.082], [6.151, 8.202, 23.444], [7.0, 6.042, 24.139], [3.938, 4.374, 22.116], [6.466, 4.44, 22.235], [5.745, 0.915, 18.448], [8.865, 9.575, 23.752], [1.277, 8.412, 22.989], [1.119, 6.408, 18.969], [8.177, 2.618, 18.976], [6.658, 9.798, 17.605], [9.571, 0.99, 19.178], [8.126, 7.676, 23.313], [3.298, 8.176, 11.877], [9.274, 2.724, 24.272], [5.291, 2.64, 20.596], [1.6, 2.8, 24.324], [1.702, 6.225, 24.203], [1.255, 0.808, 22.784], [5.123, 9.568, 20.806], [9.163, 4.188, 19.961], [2.378, 4.764, 19.137], [10.183, 5.878, 20.58], [10.363, 9.904, 22.19], [4.005, 7.844, 22.24], [9.939, 7.321, 18.393], [6.704, 2.798, 17.571], [6.289, 0.111, 24.53], [3.01, 5.152, 15.817], [5.358, 4.053, 18.44], [0.55, 1.223, 17.879], [7.094, 4.578, 16.626], [3.629, 8.103, 20.167], [2.844, 2.114, 14.872], [10.437, 4.504, 18.363], [8.037, 4.368, 23.637], [8.238, 8.201, 13.851], [6.568, 0.993, 22.225], [1.907, 7.106, 20.786], [0.111, 2.565, 20.189], [6.799, 2.806, 24.12], [9.43, 6.1, 23.649], [3.955, 0.995, 22.276], [4.156, 6.082, 24.161], [1.458, 3.035, 18.434], [2.831, 1.19, 23.923], [3.062, 2.335, 19.432], [5.865, 7.046, 14.66], [2.539, 7.75, 18.43], [9.649, 1.174, 15.612], [9.433, 6.78, 12.668], [5.676, 0.636, 14.714], [4.331, 1.562, 13.484], [9.239, 5.472, 16.324], [2.978, 10.076, 19.485], [6.858, 1.736, 15.916], [2.816, 9.757, 17.243], [8.29, 5.458, 14.289], [7.709, 7.369, 16.421], [4.75, 6.301, 20.084], [1.242, 0.96, 15.269], [6.194, 4.755, 13.803], [6.618, 9.518, 15.541], [4.458, 7.802, 13.532], [7.912, 5.638, 19.21], [6.041, 6.382, 17.943], [3.947, 0.656, 15.906], [4.182, 5.96, 16.993], [10.35, 4.765, 12.515]]}, "structure_after_r2SCAN": {"cell_angstrom": [10.5, 10.5, 30.0], "elements": "O O O Si O O O Si Si Si O O O O Si O O O O O O O O O O Si Si O O O Si Si O Si O O Si O O O Si Si Si O Si O O Si O O O O O O O O Si O Si O O Si Si O Si O Si Si O Si O O O Hf O O Hf O O Hf O O O Hf O O Hf Hf Hf O O Hf Hf O O O Hf Hf O O O O O O O Hf O Hf Hf Hf O O O O O O O Hf O O Hf O O Hf O Hf O O O Hf Hf O Hf O O O O O O O O Hf Hf O O O Th Th Mg O Th O O Th O O O O Th O Mg O Th O O O", "tags": "1001110110101101100000101001101011100010000010100111001000101100001101112212211111121222211122112122221221111212122211112211211111112121122221211111111111111111111111", "positions_angstrom": [[5.822, 9.505, 12.732], [8.244, 7.063, 5.47], [1.873, 1.411, 7.29], [4.078, 1.524, 11.814], [3.866, 6.138, 12.978], [2.348, 6.234, 10.503], [1.326, 9.439, 7.559], [6.258, 5.549, 10.617], [9.964, 2.791, 9.884], [7.905, 9.722, 8.766], [9.891, 2.343, 13.014], [9.821, 8.393, 6.748], [7.155, 9.732, 10.212], [1.917, 3.138, 13.346], [4.308, 3.884, 6.679], [2.87, 0.41, 12.001], [5.828, 3.99, 10.297], [9.495, 9.501, 9.095], [7.973, 9.884, 5.555], [5.726, 4.216, 5.955], [7.394, 2.097, 5.823], [3.8, 10.243, 7.784], [0.918, 8.838, 12.025], [7.485, 3.846, 7.872], [7.351, 5.96, 9.484], [7.238, 3.66, 6.259], [0.405, 1.994, 7.039], [0.76, 2.847, 10.853], [7.453, 3.242, 12.699], [1.698, 5.361, 8.025], [3.606, 6.688, 11.468], [2.68, 9.256, 8.406], [3.727, 3.014, 11.17], [2.282, 9.462, 11.487], [8.785, 1.985, 10.639], [7.784, 0.582, 7.885], [1.443, 4.853, 6.495], [3.001, 4.612, 5.984], [7.648, 0.693, 12.51], [8.394, 4.509, 5.48], [8.338, 4.94, 8.73], [3.43, 1.327, 7.679], [1.965, 6.646, 8.965], [0.536, 7.417, 9.022], [6.504, 10.373, 11.591], [4.382, 4.26, 8.283], [9.413, 4.313, 9.734], [0.031, 8.687, 8.151], [7.431, 8.528, 7.727], [2.276, 9.684, 9.886], [1.158, 9.362, 15.849], [6.977, 5.876, 12.009], [0.649, 3.451, 6.402], [0.347, 5.81, 5.692], [5.387, 0.932, 11.022], [4.195, 2.248, 6.592], [9.213, 5.822, 6.007], [9.158, 5.789, 7.634], [8.42, 2.102, 12.209], [9.852, 1.128, 6.159], [10.981, 7.233, 14.344], [0.655, 3.41, 12.405], [8.248, 0.815, 6.331], [3.086, 7.684, 8.346], [8.273, 8.459, 6.312], [10.147, 2.132, 8.434], [1.592, 7.951, 15.279], [4.444, 3.326, 9.695], [3.798, 1.894, 9.151], [7.511, 8.39, 14.749], [3.106, 7.963, 14.712], [4.906, 6.45, 10.525], [9.841, 1.682, 21.865], [5.918, 10.518, 22.566], [10.438, 10.448, 19.866], [4.644, 3.376, 23.763], [6.117, 6.839, 22.253], [1.709, 6.642, 16.336], [10.151, 8.573, 21.454], [4.602, 4.762, 19.618], [2.539, 3.993, 16.165], [9.896, 3.541, 15.955], [4.601, 4.17, 14.668], [3.537, 8.401, 23.51], [7.887, 9.052, 18.597], [1.749, 5.052, 22.07], [6.011, 3.306, 22.223], [8.471, 1.639, 23.401], [1.08, 7.048, 22.053], [5.399, 9.101, 17.781], [8.832, 0.986, 17.362], [9.235, 8.043, 19.597], [3.297, 5.054, 23.372], [4.098, 10.356, 23.958], [9.604, 4.434, 21.6], [7.867, 7.568, 21.193], [0.679, 3.25, 22.33], [4.896, 1.423, 19.733], [6.717, 8.787, 23.055], [7.566, 6.626, 23.75], [4.504, 4.959, 21.727], [7.032, 5.024, 21.846], [6.182, 1.487, 18.128], [9.431, 10.16, 23.363], [1.843, 8.996, 22.6], [1.656, 6.965, 18.628], [8.601, 3.229, 18.787], [7.008, 10.291, 17.386], [9.976, 1.618, 18.968], [8.692, 8.26, 22.924], [3.48, 8.324, 11.748], [9.84, 3.309, 23.882], [5.765, 3.194, 20.225], [2.166, 3.384, 23.935], [2.268, 6.81, 23.814], [1.821, 1.393, 22.394], [5.66, 10.172, 20.411], [9.626, 4.808, 19.627], [2.83, 5.273, 18.835], [10.702, 6.45, 20.235], [10.929, 10.489, 21.801], [4.571, 8.429, 21.851], [10.503, 7.909, 18.074], [7.184, 3.212, 17.293], [6.855, 0.696, 24.141], [3.385, 5.729, 15.183], [5.858, 4.558, 18.078], [0.973, 1.702, 17.677], [7.553, 5.025, 16.301], [4.205, 8.702, 19.715], [3.292, 2.542, 14.743], [10.908, 5.056, 18.034], [8.603, 4.952, 23.248], [8.525, 8.511, 13.508], [7.134, 1.577, 21.836], [2.482, 7.652, 20.401], [0.606, 3.164, 19.863], [7.365, 3.391, 23.731], [9.996, 6.685, 23.26], [4.521, 1.579, 21.887], [4.722, 6.667, 23.772], [1.915, 3.599, 18.068], [3.397, 1.775, 23.534], [3.546, 2.866, 18.979], [6.238, 7.386, 14.538], [2.952, 8.366, 18.021], [10.109, 1.553, 15.435], [9.812, 7.042, 12.455], [6.066, 0.985, 14.465], [4.596, 1.789, 13.325], [9.749, 5.902, 16.103], [3.387, 10.622, 19.228], [7.135, 2.365, 15.493], [2.873, 10.388, 16.983], [8.809, 5.78, 14.071], [8.223, 7.75, 16.096], [5.26, 6.804, 19.644], [1.774, 1.318, 15.328], [6.745, 4.845, 14.033], [7.036, 9.896, 15.351], [4.684, 8.14, 13.494], [8.436, 6.229, 18.76], [6.43, 6.85, 17.534], [4.362, 1.078, 15.815], [4.592, 6.305, 16.455], [10.72, 4.952, 12.354]]}, "run_times": ["melt and quench of 2 cells with the learned potential PET-MAD, 64 runs (166 atoms): 3,061 to 6,061 s each on 4 vCPUs (AMD EPYC, Intel Xeon).", "r²SCAN relaxation, 127 runs (166 atoms): 162 to 914 s each on 16 vCPUs (AMD EPYC, Intel Xeon).", "HSE06 single point, 4 runs (166 atoms): 492 to 948 s each on 16 vCPUs (AMD EPYC, Intel Xeon)."]}